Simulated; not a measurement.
{"formula": "YPd6Cu", "space_group": "P4/mmm", "property": "plasma frequency and Fermi velocity", "method": {"name": "r²SCAN", "program": "The DFT code and BoltzTraP2 26.3.1", "known_error": "In our tests on 28 metals, its plasma frequencies missed the measured ones by 13% in the median and were mostly too high, most of all in the magnets Fe and FeSn, at 1.7 and 2.6 times the measured."}, "notes": ["BoltzTraP2 interpolated the bands from 2556 irreducible k-points. The sums over the Fermi surface are at 300 K, without spin–orbit coupling. The plasma frequency is Drude's, unscreened. All electrons are taken to have one mean free path λ, which isn't calculated. Correlations that make electrons heavier are left out."], "values": {"plasma_frequency_eV": 4.04, "rms_fermi_velocity_1e5_m_per_s": 3.28, "resistivity_times_mean_free_path_1e-16_ohm_m2": 12.4, "lowest_plasma_frequency_eV": 3.61, "highest_plasma_frequency_eV": 4.24, "resistivity_times_mean_free_path_along_best_axis_1e-16_ohm_m2": 11.9, "resistivity_times_mean_free_path_along_worst_axis_1e-16_ohm_m2": 13.6}, "structure": {"cell": {"a": 4, "c": 7.862}, "sites": [["Y", "1a", 0, 0, 0], ["Pd", "1c", 0.5, 0.5, 0], ["Pd", "1d", 0.5, 0.5, 0.5], ["Pd", "4i", 0, 0.5, 0.267], ["Cu", "1b", 0, 0, 0.5]], "relaxed_in": "r²SCAN", "starting_structure": "a calculated one from the Alexandria database"}, "ground_state": {"method": "r²SCAN", "program": "dft", "energy_above_hull_meV_per_atom": 38, "magnetic_order": "none"}, "notes_on_the_results": {"notes": ["The plasma frequency is 4.24 eV in the ab plane and 3.61 along c, with a root mean square of 4.04. On their own k-mesh, these sums have 0.91 states per eV and atom at the Fermi level.", "The resistivity times λ is 11.9 × 10⁻¹⁶ Ω m² in the ab plane and 13.6 along c, with a harmonic mean of 12.4."]}, "run_times": {"this_property": ["r²SCAN single point with band energies, 2 runs (8 atoms, 384 k-points): 17 s (bands at 72 k-points) and 24 s (bands at 165 k-points) on 4 vCPUs (AMD EPYC).", "r²SCAN single point with band energies, 9 runs (8 atoms, 384 k-points): from 10 s (bands at 400 k-points) to 18 s (bands at 1,014 k-points) on 16 vCPUs, summing to 2.1 min.", "BoltzTraP2, band interpolation and Boltzmann transport, 5 runs (8 atoms, 7 bands): from 4 s (72 irreducible k-points) to 47 s (2,556 irreducible k-points) on 4 vCPUs (AMD EPYC), summing to 75 s.", "Together these used 41 vCPU-minutes."]}}